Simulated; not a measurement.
{"formula": "Sr2MnGaO5", "space_group": "Ima2", "property": "band gap", "method": {"name": "HSE06, without phonons or spin–orbit coupling", "program": "dft", "known_error": "In our tests on 44 magnetic insulators of 3d metals, HSE06 missed the measured gap, mostly an edge of absorption, by 0.7 eV on average, and was usually too wide."}, "notes": ["Excitations within a partly filled d shell can absorb light far below this gap.", "Coordinates of k are in the reciprocal axes of the conventional cell.", "The remaining notes are on the crystal's structure and ground state.", "r²SCAN+U can choose the wrong magnetic order, or give one to a crystal that really has none."], "caution": "The crystal's structure or ground state is in some doubt; see the notes after the results.", "structure": {"cell": {"a": 16.33, "b": 5.498, "c": 5.355}, "sites": [["Sr", "8c", 0.1122, 0.0134, 0], ["Mn", "4a", 0, 0, 0.5027], ["Ga", "4b", 0.25, 0.5695, 0.9601], ["O", "4b", 0.25, 0.6223, 0.6119], ["O", "8c", 0.0049, 0.7484, 0.7517], ["O", "8c", 0.1457, 0.0423, 0.5196]], "relaxed_in": "r²SCAN+U (U = 1.7 eV on Mn)", "starting_structure": "a measured one from the Crystallography Open Database"}, "values": {"band_gap_eV": 2.88, "gap_type": "indirect", "valence_top_at": "zone-boundary point k = (0.5, 0.5, 0)", "conduction_bottom_at": "Γ", "least_direct_gap_eV": 3.01, "least_direct_gap_at": "Γ", "sizes_of_the_largest_moments_within_atomic_spheres_μB": {"Mn": 3.26}}, "measured": ["Measured: ordered moment 3.16 μB (for Mn, neutron powder diffraction)."], "ground_state": {"method": "r²SCAN+U", "program": "dft", "energy_above_hull_meV_per_atom": 0, "band_gap_eV": 1.49, "magnetic_order": "antiferromagnetic"}, "notes_on_the_results": {"notes": ["The remaining notes are on the crystal's structure and ground state.", "Against the structure on which the magnetic orders were first compared, the lowest one's relaxation strains the crystal by up to 2.2% and shifts atoms by up to 0.06 Å."]}, "run_times": {"this_property": ["HSE06 single point with band energies (18 atoms, 32 k-points, bands at 3 k-points, spin-polarised): 3.6 min on 16 vCPUs (AMD EPYC)."]}}